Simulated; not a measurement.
{"property": "migration barrier, by several methods", "host": "AlN", "host_structure": "wurtzite", "defect": "interstitial C", "charge": -2, "unpaired_electrons": 0, "definition": "The highest point of the lowest path that was found on which the guest can travel without end in at least one direction, counted from the defect's lowest form (a form is a relaxed local minimum), at a fixed charge and spin. As for diffusion in equilibrium, the path needn't pass through that form, though a guest that starts there has to get out of it first. The guest may take a host atom's site while that atom stays beside it (within 3.3 Å for the lowest form, unless the path has a lower one, and about 4.7 Å on the way, or 0.3 Å more in the larger cell). It leaves out the energy to form the defect, and any trapping at others. That path is r²SCAN's, for travel in all three dimensions. A rough first look in r²SCAN tried the charges +4, +2, 0 and −2. This one was taken as the lowest of those over part of the gap. It needn't be the stable one at a given Fermi level.", "in_every_method": "The structures are r²SCAN's, in fixed supercells on the host's r²SCAN lattice, and the other methods' values are at those. A method shares the doubts of those that it builds on. There is no zero-point, thermal or spin–orbit term, and the two functionals have no added dispersion term. The values are for supercells with no spin polarisation, and a state with opposite moments on two parts of the defect can be lower. A charged cell has a uniform background, and no correction, which would nearly cancel in a barrier.", "check_against_measurements": "Only the two functionals were set against measurements of anything like this defect. The search can miss a lower form or path, which no later method would mend, and a measured barrier can include trapping or be along a harder direction.", "methods": [{"method": "r²SCAN", "program": "dft", "how": "Plane-wave PAW DFT, on the host's r²SCAN lattice, with the supercell fixed and all atoms free. Forms were relaxed from many starts and joined by climbing-image elastic bands, in r²SCAN at 420 eV, in 96 sites with one mean-value k-point. The search then went on from its low forms and hops in 300 sites with the Γ point. In all it took 260 relaxations and 202 bands in r²SCAN. r²SCAN's barrier is from single points on the deciding structures, at 520 eV with one mean-value k-point. Those runs were made earlier, and aren't among the times below.", "known_error": "It missed 10 loosely measured barriers of interstitials, most in nitrides, by 0.43 eV on average (at worst 1.15 too low).", "doubts": ["Some of these results are doubtful; see the notes after them."], "barrier_eV": 1.75, "notes_on_the_results": {"doubts": ["In r²SCAN a form with the displaced host atom further from the guest, or the host further rearranged, lies up to 0.1 eV below the lowest compact form. It isn't the zero here, so the barrier may be too low by that much, or the defect may break up before it travels."]}}, {"method": "HSE06", "program": "dft", "how": "r²SCAN's value, plus the change from r²SCAN to HSE06 in self-consistent single points, in 96 sites at 520 eV with one mean-value k-point.", "known_error": "With its own structures it did about as well as r²SCAN on those.", "barrier_eV": 1.89}, {"method": "RPA+ on r²SCAN's orbitals", "program": "dft", "how": "r²SCAN's value, plus the change from r²SCAN to exact exchange with random-phase correlation and a local short-range correction, evaluated once on r²SCAN's orbitals. That is for the whole cell of 96 sites at 500 eV, without the cores' correlation, at the one k-point (½, ½, 0).", "known_error": "It wasn't checked on this sort of defect, and was no nearer than r²SCAN to other guests' measured barriers. Another k-point moved its change by up to 0.24 eV in a test with a small gap, and by 0.03 or less in four others.", "barrier_eV": 1.72, "each_run_with_its_scf": ["8.7 minutes on 32 vCPUs, with 16 GiB", "9.1 minutes on 32 vCPUs, with 16 GiB"]}, {"method": "RPA+ on HSE06's orbitals", "program": "dft", "how": "HSE06's value, plus the change from HSE06 to exact exchange with random-phase correlation and a local short-range correction, evaluated once on HSE06's orbitals. That is for the whole cell of 96 sites at 500 eV, without the cores' correlation, at the one k-point (½, ½, 0).", "known_error": "It wasn't checked on this sort of defect, and was no nearer than r²SCAN to other guests' measured barriers. Other k-points moved its change by up to 0.05 eV in five hops in Si and Ge.", "barrier_eV": 1.71, "each_run_with_its_scf": ["10.1 minutes on 32 vCPUs, with 21 GiB", "9.5 minutes on 32 vCPUs, with 21 GiB"]}, {"method": "CCSD(T) embedded in RPA+", "program": "dft", "how": "The value in RPA+ on HSE06's orbitals, plus the change when coupled cluster with singles, doubles and perturbative triples replaces it for 38 electrons on and around 1 C, 4 N and 12 Al, in the same cell and at the same k-point. It keeps about 8 to 11 virtual natural orbitals for each occupied one, with an MP2 correction for more. The rest of the crystal stays in RPA+.", "known_error": "It wasn't checked on this sort of defect, and was no nearer than r²SCAN to other guests' measured barriers. A larger region or more virtual orbitals moved it by up to 0.03 eV in five simple closed-shell hops.", "barrier_eV": 1.74, "each_run_with_its_scf_and_rpa": ["19.4 minutes on 32 vCPUs, with 31 GiB", "21.7 minutes on 32 vCPUs, with 32 GiB"]}], "warnings_in_those_runs": {"correlation_precision": "With these settings, the correlated method runs partly below double precision."}, "structures": {"about": "r²SCAN's places in the smaller cell, in Å, of the atoms near the change, at the minimum and then at the saddle, where like atoms are paired by nearness. The saddle needn't lie beside the minimum, so the arrows needn't show a single hop, and an atom's periodic image may be nearer to the guest than the place that is shown. A star marks CCSD(T)'s region.", "unit_cell_ang": [[3.107, 0.0, 0.0], [-1.553, 2.69, 0.0], [0.0, 0.0, 4.978]], "supercell_ang": [[0.0, 0.0, 9.957], [0.0, 10.762, 0.0], [-9.32, 5.381, 0.0]], "atoms": ["C* 0.00 0.00 0.00 → 0.68 -0.37 1.36", "N* -3.10 -0.58 -0.38 → -0.16 0.11 -0.42", "N* 1.61 -0.91 2.50 → 1.59 -0.90 3.20", "N* -3.14 0.34 0.82 → -3.05 -0.03 0.04", "Al* -3.07 2.09 0.73 → -3.04 1.78 0.59", "Al* 1.56 -0.90 0.58 → 1.59 -0.90 -0.09", "Al* 0.01 -0.01 -1.91 → -0.02 0.03 -2.21", "Al* 3.12 0.01 3.09 → 3.13 0.03 3.14", "Al* 1.59 -2.69 3.07 → 1.55 -2.70 3.14", "Al* -3.07 -0.06 -2.11 → -3.04 -0.02 -1.86", "Al* -4.63 -0.93 0.61 → -4.61 -0.90 0.59", "Al* -1.54 -0.93 0.60 → -1.33 -0.88 0.69", "Al* -0.01 1.80 0.59 → 0.12 1.62 0.69", "Al* 0.03 0.00 3.00 → -0.06 0.05 3.07", "Al* -3.09 0.04 2.81 → -3.17 0.03 3.09", "Al* 1.57 -0.89 5.54 → 1.57 -0.89 5.24", "N* -3.08 1.98 2.63 → -3.13 1.82 2.49", "N 3.14 0.01 4.98 → 3.22 0.07 5.06", "N 1.58 -2.69 4.97 → 1.57 -2.80 5.06", "N -4.71 -0.97 2.54 → -4.69 -0.88 2.48", "N 0.05 0.02 4.92 → -0.08 0.06 5.07", "N -1.50 -0.97 2.55 → -1.68 -0.90 2.61", "N 0.01 1.84 2.51 → -0.05 1.93 2.62", "N -4.70 -2.76 0.01 → -4.63 -2.70 0.01", "N -1.50 -2.78 0.00 → -1.50 -2.68 0.00", "N -4.68 -0.92 -2.62 → -4.62 -0.90 -2.47", "N -1.49 -0.93 -2.65 → -1.59 -0.94 -2.59", "N 0.02 1.81 -2.53 → 0.04 1.88 -2.59", "N -1.52 2.80 -0.01 → -1.49 2.68 0.04", "N 1.60 -0.91 -2.53 → 1.61 -0.91 -2.52", "N -4.64 2.77 -0.01 → -4.61 2.68 0.00", "N 3.13 0.00 -0.01 → 3.24 0.00 -0.19", "Al -4.65 -2.67 -1.89 → -4.63 -2.69 -1.88", "N 1.63 -2.72 0.00 → 1.63 -2.78 -0.19", "Al -1.52 -2.66 -1.89 → -1.53 -2.67 -1.90", "N 4.68 -0.86 2.49 → 4.66 -0.87 2.46", "N 3.10 1.78 2.49 → 3.12 1.80 2.48", "N 3.16 -3.58 2.49 → 3.10 -3.57 2.46", "N -3.08 1.79 -2.52 → -3.05 1.78 -2.47", "N 0.05 -3.59 2.49 → 0.02 -3.57 2.48", "N 1.57 2.72 0.00 → 1.58 2.67 0.00", "N -6.16 0.00 -0.02 → -6.17 -0.02 0.00", "Al -3.09 -3.57 0.57 → -3.06 -3.57 0.58", "Al -1.52 2.69 -1.90 → -1.49 2.67 -1.86"]}, "run_times": ["r²SCAN single point, in the DFT code, 2 runs (97 atoms): 7 to 8 s each on 16 vCPUs (AMD EPYC).", "HSE06 single point, in the DFT code, 2 runs (97 atoms): 31 s each on 16 vCPUs (AMD EPYC).", "RPA+ single point on r²SCAN's orbitals, in the DFT code, 2 runs (97 atoms): 520 to 549 s each on 32 vCPUs (AMD EPYC).", "RPA+ single point on HSE06's orbitals, in the DFT code, 2 runs (97 atoms): 569 to 607 s each on 32 vCPUs (AMD EPYC).", "CCSD(T) within RPA+ single point on HSE06's orbitals, in the DFT code, 2 runs (97 atoms): 1,166 to 1,302 s each on 32 vCPUs (AMD EPYC)."]}